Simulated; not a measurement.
{"formula": "K2InTiI6", "space_group": "P1", "property": "effective masses", "method": {"name": "r²SCAN+U+rVV10 without spin–orbit coupling or phonons, as the bare bands' conductivity masses, averaged over each edge's carriers at 300 K", "program": "The DFT code and BoltzTraP2 26.3.1"}, "notes": ["A carrier's mass is the harmonic mean over directions.", "The distance to the next band is the least at one k-point, among the states within 0.1 eV of the edge.", "Spin–orbit coupling on its heavy atoms can change the masses markedly.", "The moments are held in their order, which a real crystal may have lost at 300 K. Another order, even of nearly the same energy, can halve or double a heavy mass.", "Values are capped at 50 mₑ. A heavier mass is only rough, and the interpolation's noise can make it far too light.", "These masses can depend strongly on the U, and with the same U two codes differed by a quarter in one of our tests. Real carriers in such a crystal may hop as small polarons, which are left out.", "The remaining notes are on the crystal's structure and ground state.", "In our tests on five chlorides and bromides, the gap in r²SCAN with a U was up to 1.5 eV too narrow.", "r²SCAN+U+rVV10 can choose the wrong magnetic order, or give one to a crystal that really has none.", "A U can give moments to a compound with one d electron that really has none, as it does the metal SrVO₃, and VO₂, whose ions really pair.", "With a U, an order of the d orbitals can distort a crystal far more than it really does."], "caution": "Some of these results are doubtful; see the notes after them.", "values": {"electron_mass_mₑ": 10, "electron_masses_by_direction_mₑ": {"at 16° from c": 4.9, "at 15° from [10−1]": 14, "at 3° from the normal to the ac plane": "over 50"}, "electron_density_of_states_mass_mₑ": 5.8, "effective_density_of_conduction_states_at_300_K_per_cm3": 3.5e+20, "distance_to_the_next_conduction_band_of_its_spin_eV": 0.09, "hole_mass_mₑ": 2.0, "hole_masses_by_direction_mₑ": {"at 16° from [01−1]": 1.2, "at 19° from the normal to the bc plane": 2.5, "at 10° from [111]": 4.1}, "hole_density_of_states_mass_mₑ": 3.0, "effective_density_of_valence_states_at_300_K_per_cm3": 1.3e+20, "distance_to_the_next_valence_band_of_its_spin_eV": 0.01}, "structure": {"cell": {"a": 8.339, "b": 8.366, "c": 8.367, "alpha": 60.39, "beta": 60.76, "gamma": 60.6}, "sites": [["K", "1a", 0, 0, 0], ["K", "1a", 0.4843, 0.4841, 0.4825], ["In", "1a", 0.2084, 0.2111, 0.2091], ["Ti", "1a", 0.7022, 0.7049, 0.7035], ["I", "1a", 0.0283, 0.4855, 0.8356], ["I", "1a", 0.3697, 0.9115, 0.5801], ["I", "1a", 0.4791, 0.8377, 0.0293], ["I", "1a", 0.5779, 0.372, 0.9152], ["I", "1a", 0.835, 0.0294, 0.4813], ["I", "1a", 0.915, 0.5783, 0.3715]], "relaxed_in": "r²SCAN+U+rVV10 (U = 1.4 eV on Ti)", "starting_structure": "a calculated one from the Alexandria database"}, "ground_state": {"method": "r²SCAN+U+rVV10", "program": "dft", "energy_above_hull_meV_per_atom": 70, "magnetic_order": "antiferromagnetic"}, "notes_on_the_results": {"notes": ["Electrons: 4.92 mₑ at 16° from c, 14.0 at 15° from [10−1] and 69 at 3° from the normal to the ac plane, with a harmonic mean of 10.4. Their density-of-states mass, with all bands and valleys, is 5.85 mₑ. At the edge's own wavevector, the next band of its spin lies 0.13 eV higher. Among the states within 0.1 eV of the edge, that vertical distance falls to about 0.09 eV.", "The magnetic cell is twice as large as the crystal's primitive cell. That folds the bands, so the next band can be the same one, brought from another wavevector.", "The remaining notes are on the crystal's structure and ground state.", "The crystal's structure is within 0.1 Å of space group R3.", "The crystal's relaxation began in space group R3 with 10 atoms in the primitive cell, and didn't keep that symmetry.", "The spins lie 8.3 Å or more apart and hardly couple, so they would be paramagnetic at all but the lowest temperatures."], "on_the_method": {"known_error": "We have no test on magnets or on bands as narrow as its electrons', whose masses depend strongly on the functional and the U, and whose real carriers often hop as small polarons."}}, "run_times": {"this_property": ["r²SCAN+U+rVV10 single point with band energies, 6 runs (20 atoms, 60 k-points, spin-polarised): from 50 s (bands at 38 k-points) to 11 min (bands at 320 k-points) on 16 vCPUs, summing to 26 min.", "BoltzTraP2, band interpolation and Boltzmann transport (20 atoms, 8 bands, 551 irreducible k-points): 5 s on 4 vCPUs (AMD EPYC).", "Together these used 7.0 vCPU-hours."]}}